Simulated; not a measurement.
{"fragment": "CH3CHCH2", "formula": "C3H6", "face": "CoSi₂(110)", "about": "Part of a network of reactions for the thermal atomic layer deposition of CoSi2 on itself. The slab was cut from the crystal at rev-vdW-DF2's lattice (a = 5.349 Å), and is 7.6 Å thick, with its lowest 60% of atoms held and Co and Si outermost. In rev-vdW-DF2 its surface energy is 16% above that of the lowest face that was tried, (111), at chemical potentials midway between those of the film's equilibria with its two neighbouring solids. In rev-vdW-DF2's tests of this slab with Cl, CO and an adatom, a finer k-mesh than the energies' moved an energy of adsorption by up to 0.03 eV (1.8%), a wider cell (where the site was the same) by 0.02 eV (1.3%), and more held layers by 0.03 eV (1.8%), where the percentages are of those energies' mean size.", "method": "Plane-wave PAW DFT. rev-vdW-DF2 made the structures and vibrations, from starts that learned potentials proposed, and r²SCAN+rVV10, optB88-vdW and RPBE are single points on those structures. optB88-vdW is close kin to rev-vdW-DF2, so their agreement shows little, and RPBE has no dispersion, so it binds large fragments too weakly. A star marks what is adsorbed. Each fragment is alone in its cell on a clean face, where a film that grows is crowded and rough. Energies are electronic, with no zero-point energy unless they say so. The slab is Co30Si60, with its lowest 54 atoms held, in a cell of 1.21 nm² by 25 Å, with a dipole correction. Its k-mesh is 2×2 shifted for structures and 3×3 shifted for energies, which are extrapolated from a Gaussian smearing of 0.2 eV. Each energy had a search for lower electronic states. rev-vdW-DF2's also tested for a magnet, and the other methods have spin only where it found one. Free molecules and solids were relaxed in rev-vdW-DF2 too, in cells and meshes of their own, and each method has one cutoff for them and the slab. Atoms count as bonded within 1.22 times the sum of their covalent radii plus 0.1 Å, and hollows of different stacking aren't told apart. Wavenumbers are with the slab held still, so by the reduced mass the stretch of a bond to one of its atoms is too low, by up to about half where that atom is much the lighter.", "search": "The learned potential PET-MAD relaxed 112 starts, which were made by docking it at random sites. It then tried 64 changes to the lowest. Another learned potential relaxed 144 more starts. DFT relaxed 5 of the proposed structures.", "known_errors": ["Against 9 binding energies of H, O and small molecules on Ru, Rh and Ir, derived from measurements, the mean absolute error was 0.33 eV (29% of the mean size) in rev-vdW-DF2, 0.49 (43%) in r²SCAN+rVV10, 0.33 (29%) in optB88-vdW and 0.29 (25%) in RPBE. In rev-vdW-DF2, all of them were too strong. RPBE's error is mostly that of NH₃ and two alkanes, which it binds too weakly or not at all. In rev-vdW-DF2, 7 differences between them of over 0.2 eV (0.61 on average) were 25% off, and 100% had the right sign. So rev-vdW-DF2 missed our pass mark (0.2 eV and 25%, with differences under 50% off and 85% right in sign). Trends between faces are barely tested. No measured case had a halogen, a precursor or a large ligand, or was on Mo or a compound.", "A random 75 early fragments were searched again, about three times as hard and from another seed. In rev-vdW-DF2 that found a state over 0.1 eV lower (3% of a mean formation energy) in 6 of them, by at most 0.8 eV. The larger ones among them had had about 50 to 65 starts on PET-MAD, where later ones have 112."], "adsorption_energy_eV": {"reaction": "CH3CHCH2(g) → CH3CHCH2*", "rev-vdW-DF2": -1.36, "r²SCAN+rVV10": -1.53, "optB88-vdW": -1.45, "RPBE": -0.61, "range": "0.92 eV, 74% of their mean size (0.17 eV without RPBE)", "signs": "agree"}, "formation_energy_eV": {"reaction": "3 CH4(g) → CH3CHCH2* + 3 H2(g)", "rev-vdW-DF2": 1.47, "r²SCAN+rVV10": 1.64, "optB88-vdW": 1.35, "RPBE": 2.42, "range": "1.07 eV, 62% of their mean size (0.29 eV without RPBE)", "signs": "agree"}, "desorption": {"about": "Whole, by detailed balance with an ideal gas, assuming that every collision sticks with no barrier, on 15 sites a nm². It may react sooner. The adsorbate's atoms vibrate harmonically on a rigid slab, with imaginary modes and those under 50 cm⁻¹ raised to that, which understates the entropy of what is loosely bound.", "°C": [200, 300, 400], "rev-vdW-DF2_zero_point_change_on_adsorbing_eV": 0.05, "free_energy_of_adsorption_at_10_Pa_eV": {"rev-vdW-DF2": [0.0, 0.27, 0.55], "r²SCAN+rVV10": [-0.17, 0.1, 0.38], "optB88-vdW": [-0.09, 0.19, 0.46], "RPBE": [0.75, 1.02, 1.3]}, "log10_rate_constant_per_s": {"rev-vdW-DF2": [4.1, 6.5, 8.1], "r²SCAN+rVV10": [2.3, 5.0, 6.8], "optB88-vdW": [3.2, 5.7, 7.5], "RPBE": [12.1, 13.1, 13.7], "range": [9.8, 8.1, 6.9], "range_without_RPBE": [1.8, 1.5, 1.3]}}, "in_rev-vdW-DF2": {"bonded": "C to 1 Si (×2)", "bonds_to_the_slab_Å": {"C1–Si(s)": [1.92], "C4–Si(s)": [1.94]}, "own_bonds_Å": {"C1–H2": 1.11, "C1–H3": 1.1, "C1–C4": 1.53, "C4–H5": 1.11, "C4–C6": 1.53, "C6–H7": 1.1, "C6–H8": 1.1, "C6–H9": 1.1}, "bader_charge_e": -1.16, "bader_charges_e": {"C1": -0.64, "H2": 0.01, "H3": 0.02, "C4": -0.58, "H5": 0.0, "C6": 0.03, "H7": -0.01, "H8": -0.0, "H9": -0.0}, "work_function_eV": {"clean": 5.09, "with_it": 4.77}, "largest_move_of_a_slab_atom_Å": 0.34, "wavenumbers_cm-1": "67 129 172 242 274 331 449 582 687 872 934 989 1024 1060 1134 1185 1263 1354 1370 1432 1438 2874 2894 2917 2955 2979 2992", "poses_and_their_eV_above_it_on_the_structures_mesh": [["C to 1 Si (×2)", 0.0], ["C to 1 Si (×2)", 0.07], ["C to 1 Co (×2)", 0.45]], "structure_Å": "C1 0.00 0.00 1.74; H2 0.26 -1.06 1.95; H3 -0.74 0.31 2.50; C4 1.26 0.86 1.78; H5 0.96 1.92 1.89; C6 2.22 0.49 2.91; H7 2.58 -0.55 2.81; H8 1.71 0.58 3.89; H9 3.11 1.15 2.93; Si(s) -0.80 0.02 0.00; Si(s) 2.07 0.82 0.02"}, "run_times": ["a search for a fragment's poses with the learned potential PET-MAD (99 atoms): 543 s on 16 vCPUs (AMD EPYC).", "relaxations with a learned potential, and not DFT (99 atoms): 13 s on one shared H100.", "rev-vdW-DF2 relaxation of a slab, 6 runs (90 to 99 atoms): 25 to 536 s each on 16 vCPUs (AMD EPYC, Intel Xeon).", "rev-vdW-DF2 single point on a slab, with a search for lower electronic states, 3 runs (90 to 99 atoms): 59 to 470 s each on 16 vCPUs (AMD EPYC, Intel Xeon).", "r²SCAN+rVV10 single point on a slab, with a search for lower electronic states, 2 runs (90 to 99 atoms): 132 to 251 s each on 16 vCPUs (AMD EPYC, Intel Xeon).", "optB88-vdW single point on a slab, with a search for lower electronic states, 2 runs (90 to 99 atoms): 37 to 154 s each on 16 vCPUs (AMD EPYC, Intel Xeon).", "RPBE single point on a slab, with a search for lower electronic states, 2 runs (90 to 99 atoms): 38 to 88 s each on 16 vCPUs (AMD EPYC, Intel Xeon).", "rev-vdW-DF2 force constants of an adsorbate by finite differences in the DFT code, 2 runs (99 atoms): 518 to 681 s each on 16 vCPUs (Intel Xeon)."]}